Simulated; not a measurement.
{"formula": "HfZrN", "space_group": "P3m1", "property": "orbital make-up of the electronic states", "method": {"name": "r²SCAN, with Löwdin's projections of the states", "program": "our DFT code", "known_error": "In our tests on 61 crystals, our DFT code and VASP agreed within 0.05 eV on a centre and 1 point on a share nine times in ten, but another choice of orbitals often changes a share by 10 to 60% of itself, and typically moves a centre by 0.1 eV, or by 0.3 for an early metal's d and 0.7 for a metal's p."}, "notes": ["Our DFT code projects the states on free atoms' orbitals, made orthogonal by Löwdin's method, and our own script averages over energy, so counts and shares are approximate.", "A shell's centre is the mean energy of the middle 80% of its filled states, over all its element's atoms, and its marks are the means around their 10% and 90% points. Its count includes its share of the bonds, so a formally empty shell has one too.", "What a shell has below the lowest energy that is counted, as in the 2s bands of N, O and F, is left out, so its count can be short.", "Energies are from the Fermi level, and states are counted down to −12 eV. A shell may have gaps between its marks, so its centre is a mean and needn't be a level. Weight in a distant band can pull a mark far out, and the centre too.", "Densities of states are of both spins, and are converged to about 5%, except beside narrow peaks and in dips. Those at the Fermi level are averaged over about 0.1 eV, so beside a steep edge they take in its tail.", "The rest of the states lies in shells that aren't named, such as most elements' outer s, or in no orbital, as between the atoms. Most metals' empty p shells aren't projected on, so their neighbours' counts and shares take in part of that weight.", "These states are calculated without spin–orbit coupling, which would split Hf 5d."], "caution": "The crystal's structure or ground state is in some doubt; see the notes after the results.", "structure": {"cell": {"a": 3.255, "c": 5.215}, "sites": [["Hf", "1a", 0, 0, 0], ["Zr", "1b", "1/3", "2/3", 0.4882], ["N", "1c", "2/3", "1/3", 0.2364]], "relaxed_in": "r²SCAN", "starting_structure": "a calculated one from the Alexandria database"}, "values": {"filled_shells": {"Hf 5d": {"electrons_per_atom": 2.7, "centre_eV": -2.21, "lower_mark_eV": -5.6, "upper_mark_eV": -0.3}, "Zr 4d": {"electrons_per_atom": 2.8, "centre_eV": -2.0, "lower_mark_eV": -5.5, "upper_mark_eV": -0.3}, "N 2p": {"electrons_per_atom": 4.1, "centre_eV": -5.08, "lower_mark_eV": -6.1, "upper_mark_eV": -3.5}}, "states_at_the_fermi_level_per_eV_per_atom": 0.82, "mean_states_per_eV_per_atom_in_ranges_from_the_fermi_level": {"−1.5 to 0 eV": 0.79, "−0.3 to 0 eV": 0.85, "0 to 0.3 eV": 0.63, "0 to 1.5 eV": 0.35}, "shares_at_the_fermi_level_percent": {"Zr 4d": 44, "Hf 5d": 38, "N 2p": 6, "the rest": 12}, "states_at_the_fermi_level_per_eV_per_atom_of_its_element": {"Hf 5d": 0.93, "Zr 4d": 1.08, "N 2p": 0.15}}, "ground_state": {"method": "r²SCAN", "program": "our DFT code", "energy_above_hull_meV_per_atom": 20, "magnetic_order": "ferromagnetic", "kind_of_order_is_decided_in_this_method": false}, "notes_on_the_results": {"notes": ["Within 1.5 eV of the Fermi level the density of states, per eV and atom and averaged over about 0.1 eV, is highest (1.17) at −1.05 eV. It stays above half of that from −1.28 to −0.58 eV. Within 1.5 eV of the Fermi level it is lowest (0.19) at +0.65 eV.", "The remaining notes are on the crystal's structure and ground state.", "DFT often gives a metal weak moments that the real one lacks, so this one's may not be real."]}, "run_times": {"this_property": ["Our DFT code, r²SCAN single point with density of states (3 atoms, 1,183 k-points, 6,877-point k-mesh for the density of states, spin-polarised): 58 s on 4 vCPUs (AMD EPYC).", "Our DFT code, r²SCAN single point with density of states (3 atoms, 3,610 k-points, 6,877-point k-mesh for the density of states, spin-polarised): 45 s on 16 vCPUs (AMD EPYC).", "Together these used 16 vCPU-minutes."]}}